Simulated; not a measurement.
{"formula": "Ba8In8O19", "space_group": "Cm", "property": "point defect", "of": {"defect": "Cl on O's site", "site": ["O", "4b", 0.2832, 0.39, 0.2181]}, "method": {"name": "r²SCAN supercell at one k-point, searched from several starting structures in PBEsol, relaxed in VASP, given its energies by single points in our DFT code, corrected for its size, and set against HSE06's band edges", "program": "VASP 6.6.1 for the supercells' structures, with our DFT code for their energies, our DFT code for the band edges and the permittivity, and pydefect 0.10.1 for the correction", "known_error": "Twenty donors' levels were 0.15 eV from measured ones on average, but the seven deeper than 0.1 eV were 0.4 off and the worst 1.4; formation energies were 0.5 eV off for Schottky and Frenkel pairs, nearly all in halides, and a like calculation of neutral oxygen vacancies was 0.8 eV off. All those tests but the oxygen vacancies' had VASP's energies for the supercells, and not our DFT code's. The cells weren't relaxed again in our DFT code, which would usually change the energies only slightly."}, "notes": ["The remaining notes are on the crystal's structure and ground state.", "The gap of an oxide of Zn, Cd, In or tetravalent Sn in r²SCAN is often half the real one."], "caution": "Some of these results are doubtful; see the notes after them.", "structure": {"cell": {"a": 8.632, "b": 16.593, "c": 8.498, "beta": 91.66}, "sites": [["Ba", "4b", 0, 0.1372, 0], ["Ba", "4b", -0.0008, 0.36, 0.5024], ["Ba", "4b", 0.0183, 0.3614, 0.9884], ["Ba", "4b", 0.0235, 0.1454, 0.4871], ["In", "2a", 0.2398, 0, 0.7801], ["In", "2a", 0.3007, 0, 0.2261], ["In", "2a", 0.7503, 0, 0.3308], ["In", "2a", 0.8013, 0, 0.6852], ["In", "4b", 0.2585, 0.2526, 0.2419], ["In", "4b", 0.2576, 0.2527, 0.7441], ["O", "2a", 0.0053, 0, 0.8278], ["O", "2a", 0.365, 0, 0.9926], ["O", "2a", 0.5077, 0, 0.3554], ["O", "4b", 0.0074, 0.2412, 0.7469], ["O", "4b", 0.008, 0.2595, 0.2471], ["O", "4b", 0.2162, 0.1133, 0.2605], ["O", "4b", 0.2198, 0.3883, 0.7602], ["O", "4b", 0.2604, 0.2583, 0.4926], ["O", "4b", 0.2619, 0.243, 0.9933], ["O", "4b", 0.275, 0.1144, 0.702], ["O", "4b", 0.2832, 0.39, 0.2181]], "relaxed_in": "r²SCAN", "starting_structure": "a calculated one from the Materials Project"}, "values": {"host_band_gap_eV": 2.51, "stable_charges": [1, -1], "further_charges_may_be_stable": true, "transition_levels": [{"charges": "+1/-1", "above_valence_band_eV": 2.25, "below_conduction_band_eV": 0.26}], "formation_energy_with_fermi_level_at_valence_band_top_eV": {"+1": -0.44, "-1": 4.06}, "formation_energy_with_fermi_level_in_mid_gap_eV": 0.82, "growth_for_these_energies": {"favours_the_defect": "most", "chemical_potentials_from_elements_at_0_K_eV": {"Cl": -3.58, "O": -3.16}, "in_equilibrium_with": ["the phases into which the crystal would decompose, in its place", "solid BaIn₇ (structure by analogy)", "solid Ba₃In₂O₆ from the Materials Project", "solid BaIn₂O₄ from OQMD", "solid Ba₂InO₃Cl from the Materials Project"]}}, "ground_state": {"method": "r²SCAN", "program": "our DFT code", "energy_above_hull_meV_per_atom": 15, "magnetic_order": "none"}, "notes_on_the_results": {"notes": ["Charges from +1 to −1 were calculated, in a supercell of 105 atoms whose images lie 12.3 Å apart. There, at one mean-value k-point, away from Γ, VASP relaxed 13 defect structures with PBEsol, and then, with r²SCAN, the best at each charge that the defect held. A relaxation stops, often at its first step in the second functional, once it is predicted to gain under 4 meV more in the first or 8 meV in the second, and that gain is counted. One that runs out of steps may have up to 50 meV left. The size correction (after Kumagai and Oba) uses a static permittivity of 13.6 to 19.7 by axis. Of three sites it is on the one that is lowest at a charge of +1, by 0.40 and 1.42 eV in PBEsol. Its other charges were started only there, and on another site its levels may differ. Of the eleven sites that O has, only three were calculated.", "Aligned by the mean electrostatic potential, HSE06's valence-band top lies 0.45 eV below r²SCAN's, and its conduction-band bottom 0.21 eV above r²SCAN's, whose gap is 1.85 eV with the supercell's settings. Unless it is said below, a deep level stays put while those edges move, so its depth changes by that edge's shift.", "The formation energies and levels are from single points in our DFT code with r²SCAN, at the same k-point, on the structures that VASP relaxed: the perfect cell's and the defect's at charges of +1, 0 and −1. The elements' energies are our DFT code's too, as the chemical potentials are. The structures, the spins, the orbitals that decide which states count and the trapped electron's binding are VASP's. So are r²SCAN's own gap and band edges above.", "The level (+1/−1) is where those two charges cross, but the charge 0 may be stable between them, since the search for a trapped electron found only one that has at most a quarter of its orbital on any one atom, and whose depth this method can't give. Such a carrier can still be a small polaron that one atom shares with its neighbours. By r²SCAN or r²SCAN+rVV10, with the self-interaction taken out, most that we examined had over two thirds of their orbital on seven atoms. The charge of −1 may not be stable at all, since the state at a charge of 0 may lie lower.", "At a charge of +1, it has 2 In at 2.49 to 2.86 Å and 1 Ba at 2.96 Å, where O had 2 In at 2.08 to 2.30 Å and 1 Ba at 2.71 Å, and lies 0.3 Å off the site. At a charge of −1, it has 2 In at 2.50 to 2.89 Å and 1 Ba at 3.03 Å, where O had 2 In at 2.08 to 2.30 Å and 1 Ba at 2.71 Å, and lies 0.4 Å off the site.", "These energies put the crystal 15 meV per atom above its competing phases of other formulas, which is within the functional's error, so it is taken as level with them, which narrows the chemical potentials' range or fixes them.", "These further numbers aren't settled. A state at a charge of 0 isn't counted, since a carrier might trap itself more deeply. If it is counted, then by r²SCAN's own states, at +1, 0 and −1, the metastable (+1/0) lies 0.20 eV below the conduction-band bottom. At a charge of 0 the search for a trapped electron found one that is bound by 0.43 eV, but only 25% of it lies on its leading atom. The distortion that traps the electron costs 0.96 eV, so that its light would peak at 1.12 eV.", "Cl₂ and O₂ are taken as no richer than at 1000 K and 1 bar, and all else is at 0 K. With the Fermi level less than 0.44 eV above the valence-band top its energy is below zero, so it would form until it had pushed the Fermi level back. The supercell's shape and volume were held, and the strain around this Cl reaches its images, so the formation energies may be too high or too low.", "Only the nearest neighbours are listed, so longer bonds may be left out. HSE06 often makes so wide a gap too narrow, by a few tenths of an eV or, in the widest, by over 2 eV, so levels may lie further from one edge or both than is given, and one just inside the true gap may be missed. The edges' error also passes into the formation energies of charged states, and of those with a shallow or localised carrier."]}, "run_times": {"this_property": ["Our DFT code, r²SCAN single point, 5 runs: from 36 s (35 atoms, 16 k-points) to 4.9 min (105 atoms, 1 k-point, spin-polarised) on 4 vCPUs, summing to 13 min.", "Our DFT code, HSE06 single point with band energies (35 atoms, 3×3×3 k-mesh, bands at 3 k-points): 5.3 min on 32 vCPUs (AMD EPYC).", "Our DFT code, r²SCAN single point with band energies (35 atoms, 32 k-points, bands at 4 k-points): 23 s on 16 vCPUs (AMD EPYC).", "Our DFT code, r²SCAN DFPT Γ-point phonons, permittivity and Born charges with their ground state (35 atoms, 32 k-points, further k-points of its own for the field's response): 4.5 min on 16 vCPUs (AMD EPYC).", "pydefect, finite-size charge corrections, 19 runs: 2 to 7 s each on 4 vCPUs (AMD EPYC), summing to 54 s.", "Its runs, timed or not, include those on the perfect crystal, and any on an element, but not those behind its hull of competing phases."]}}